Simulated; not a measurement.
{"formula": "BaMnO3", "space_group": "P6_3/mmc", "property": "the optical frequencies, with the atoms that move in each", "method": {"name": "lattice dynamics at Γ, starting from the crystal as relaxed in r²SCANh", "program": "our DFT code", "as_run": ["Our DFT code calculated the vibrations at Γ from displacements in r²SCANh, for the relaxed crystal, in its magnetic order and averaged over that order's domains. The force constants come from a coarser k-mesh than usual, on which soft polar vibrations come out too soft."], "in_general": "The harmonic frequencies at the zone centre of the primitive cell are calculated in the ground state's own method and magnetic order, for a metal or an insulator. They leave out the longitudinal shift, anharmonicity and the rest of the zone, so they can't show that a crystal is stable. Against 15 or more crystals' measurements, r²SCAN's and HSE06's highest frequency was typically 2 or 3% off, more if soft. Our DFT code gives the force constants, or VASP the forces on displaced atoms, from which our own scripts take them. The scripts impose the crystal's symmetry and the acoustic sum rule, and find the modes."}, "notes": ["Our DFT code calculated the vibrations at Γ from displacements in r²SCANh, for the relaxed crystal, in its magnetic order and averaged over that order's domains. The force constants come from a coarser k-mesh than usual, on which soft polar vibrations come out too soft."], "caution": "Some of these results are doubtful; see the notes after them.", "structure": {"cell": {"a": 5.705, "c": 4.809}, "sites": [["Ba", "2c", "1/3", "2/3", 0.25], ["Mn", "2a", 0, 0, 0], ["O", "6h", 0.8523, 0.7046, 0.25]], "relaxed_in": "r²SCANh", "starting_structure": "a calculated one from the Materials Project"}, "values": {"lowest_optical_vibration_at_Γ_in_cm⁻¹": null, "highest_vibration_at_Γ_without_the_longitudinal_shift_in_cm⁻¹": null}, "notes_on_the_results": {"notes": ["This tool's values are printed only as calculated, and are too unsure to count as results. It has a soft vibration that may be polar, which may need a finer k-mesh than is used for a cell of this size.", "Optical vibrations at Γ in cm⁻¹, each with the element that has the largest share of its kinetic energy: 27 (43% Ba), 71 (100% Ba), 116 (×2, 100% Ba), 139 (×2, 43% Ba), 145 (100% O), 253 (×2, 99% Mn), 276 (100% O), 352 (×2, 100% O), 376 (52% O), 406 (×2, 99% O), 412 (×2, 90% O), 428 (×2, 100% O), 461 (64% Mn), 552 (×2, 100% O), 578 (100% O), 624 (×2, 60% O), 666 (64% O), 689 (100% O). In a polar crystal these are the transverse frequencies.", "Each element's frequency in cm⁻¹, if one of its atoms moved in every primitive cell, all in step, with the other atoms held, as a root mean square over sites and directions: Ba 91, Mn 376 and O 452. The root mean square of all the frequencies at Γ, with the three acoustic ones as zero, is 391 cm⁻¹."]}, "run_times": {"this_calculation": ["Our DFT code, r²SCANh finite-difference Γ-point phonons with their ground state (20 atoms, 18 k-points, spin-polarised): 23 min on 32 vCPUs (AMD EPYC)."]}}